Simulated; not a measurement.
{"material": "amorphous Si₈₂P₁₈ oxide", "family": "silicate glasses and oxynitrides", "design": {"base": "Si", "second": "P", "second_percent": 18, "third": null, "third_percent": 0, "fourth": null, "fourth_percent": 0, "nitrogen": 0}, "nominal_atomic_percent": {"O": 67.64, "P": 5.83, "Si": 26.54}, "method": "One cell of this glass, which learned potentials quenched from the melt and DFT then relaxed. One cell's values scatter about the glass's. Springs kept the hot anions from pairing. So fast a quench leaves more disorder than a real glass has, and the composition may really crystallise or unmix. VASP then calculated the cells in r²SCAN+rVV10 at one k-point, without spin. A learned potential proposes how the ions follow a strain or a field, and directions in which it slides are pinned. That can leave one cell's modulus a fifth too high. The moduli are Voigt's averages, an upper bound. Neighbours are counted within 1.32 times the cation's usual distance to its three nearest anions, and their means are over the cations. The mean bond length averages each kind of bond's median. The formation energy is from the elements' crystals and molecules, with no correction. The electrons' responses are plain r²SCAN's. The spectrum is of independent electrons on a finer mesh, with the empty bands raised by HSE06's shift. Tauc's line is fitted where α is 30,000 to 200,000 per cm, and no gap is given where it ends well below the cells' lowest transitions. The index is at 633 nm, from ε∞ in a finite field, with that spectrum's dispersion.", "check_against_measurements": {"summary": "Against measurements on dense films and bulk glasses of oxides and oxynitrides, this method's mean error, and its root-mean-square error in a change, were: density 1% low and 5% (45 cases); Young's modulus 18% low and 21% (29 cases); index 1% high and 3% (34 cases); dielectric constant κ 3% low and 37% (76 cases); Tauc gap 13% low and 23% (31 cases, and 1 with no value). Over amorphous materials of all sorts, they were 1% high and 2% for 50 bond lengths, and 1% high and 13% for 53 coordination numbers. No formation energy or thermal conductivity was compared.", "properties": {"density": {"bar": "met", "least_change_taken_as_resolved": "12%"}, "Young's modulus": {"bar": "missed, with an error in a change of 21% (23% among films), against a bar of 11% and 64% for predicting no change", "least_change_taken_as_resolved": "26%"}, "refractive index": {"bar": "missed, with an error in a change of 4.1% among films, against a bar of 3.5% and 19% for predicting no change", "least_change_taken_as_resolved": "7%"}, "dielectric constant κ": {"bar": "missed, with an error in a change of 37% (45% among films), against a bar of 15% and 90% for predicting no change", "least_change_taken_as_resolved": "57%"}, "Tauc gap": {"bar": "missed, with an error in a change of 23%, against a bar of 9% and 39% for predicting no change", "least_change_taken_as_resolved": "26%"}, "mean bond length": {"bar": "missed, with an error in a change of 2.7% among films, against a bar of 2% and 22% for predicting no change", "least_change_taken_as_resolved": "4%"}, "mean coordination number": {"bar": "missed, with an error in a change of 13% (15% among films), against a bar of 10% and 69% for predicting no change", "least_change_taken_as_resolved": "17%"}}}, "atoms_in_the_cell": {"O": 69, "P": 6, "Si": 27}, "density_g_per_cm3": 2.254, "youngs_modulus_gpa": 55.848, "mean_coordination": 3.97, "mean_bond_length_angstrom": 1.604, "formation_energy_ev_per_atom": -2.801, "bulk_modulus_gpa": 36.81, "shear_modulus_gpa": 22.391, "failures": [], "structure_from_the_learned_potential": {"cubic_cell_side_angstrom": 11.441, "positions_angstrom": {"O": [[0.596, 8.53, 10.972], [3.874, 0.012, 8.981], [5.165, 9.581, 3.767], [2.904, 3.969, 0.336], [9.262, 4.986, 10.983], [3.57, 3.043, 8.724], [1.403, 9.115, 4.482], [5.814, 9.85, 9.453], [5.064, 0.23, 2.2], [5.126, 4.989, 7.811], [1.918, 2.33, 5.299], [7.068, 10.365, 0.79], [1.948, 0.536, 7.212], [8.138, 6.516, 1.431], [7.561, 0.235, 2.951], [11.252, 0.983, 5.693], [2.135, 8.817, 8.991], [0.008, 4.536, 5.68], [1.365, 10.775, 10.25], [8.088, 5.033, 8.72], [1.723, 6.279, 11.432], [4.569, 1.081, 6.751], [11.247, 8.408, 6.517], [0.815, 6.729, 4.729], [10.58, 0.119, 3.197], [8.047, 8.36, 5.137], [0.456, 4.991, 3.156], [4.484, 7.967, 8.225], [6.356, 1.583, 4.863], [8.944, 1.654, 4.664], [3.497, 9.997, 6.923], [4.32, 3.02, 4.854], [6.773, 1.528, 0.746], [0.386, 1.68, 10.116], [2.693, 2.854, 2.781], [7.763, 10.951, 5.476], [2.312, 1.431, 0.472], [9.718, 4.446, 1.987], [1.041, 4.241, 9.828], [8.457, 0.241, 10.624], [7.578, 6.014, 3.909], [6.178, 4.716, 1.93], [2.314, 7.703, 6.633], [5.604, 7.315, 5.046], [11.084, 2.633, 3.591], [3.402, 5.403, 9.634], [7.58, 6.291, 6.574], [2.866, 10.157, 2.624], [2.363, 4.794, 4.65], [9.074, 9.654, 7.264], [8.731, 9.142, 10.661], [10.1, 3.368, 9.119], [4.49, 10.913, 11.303], [0.591, 3.26, 1.239], [3.918, 0.402, 4.43], [5.869, 7.366, 2.44], [10.716, 6.687, 0.915], [1.295, 8.083, 1.965], [6.06, 0.851, 9.754], [9.529, 7.238, 8.194], [3.412, 7.699, 3.482], [7.78, 2.839, 10.113], [6.978, 7.463, 8.869], [9.667, 1.651, 1.361], [6.477, 9.298, 7.033], [11.137, 9.424, 8.874], [9.487, 10.518, 1.205], [0.2, 0.104, 0.943], [0.65, 2.668, 7.673]], "P": [[0.825, 5.188, 4.664], [4.099, 4.405, 8.652], [0.939, 9.384, 9.768], [5.032, 11.113, 9.971], [10.283, 0.359, 1.673], [8.421, 10.325, 0.002]], "Si": [[0.708, 7.326, 0.678], [7.297, 1.437, 10.676], [3.481, 0.107, 7.407], [0.209, 3.002, 9.177], [7.842, 9.554, 6.203], [8.803, 4.055, 9.771], [1.077, 8.031, 5.631], [7.205, 6.941, 5.152], [6.565, 0.24, 1.686], [2.202, 4.933, 10.7], [7.645, 0.739, 4.474], [10.476, 1.358, 4.33], [2.225, 8.744, 3.111], [2.175, 2.86, 1.257], [5.969, 8.614, 8.398], [5.017, 7.952, 3.667], [1.09, 0.701, 11.158], [9.416, 5.688, 0.976], [11.069, 3.753, 2.45], [4.228, 10.794, 3.24], [2.822, 3.253, 4.349], [10.204, 8.623, 7.724], [1.058, 1.679, 6.479], [3.141, 8.614, 7.658], [4.81, 1.523, 5.213], [6.873, 6.035, 2.391], [8.048, 6.502, 8.097]]}}, "structure_relaxed_by_dft": {"cubic_cell_side_angstrom": 11.469, "positions_angstrom": {"O": [[0.639, 8.531, 10.995], [3.828, 0.053, 9.057], [5.208, 9.56, 3.709], [2.935, 3.95, 0.345], [9.265, 5.018, 11.052], [3.576, 3.08, 8.814], [1.377, 9.107, 4.5], [5.824, 9.973, 9.376], [5.014, 0.254, 2.226], [5.107, 5.029, 7.86], [2.001, 2.313, 5.349], [7.06, 10.435, 0.852], [1.87, 0.579, 7.304], [8.167, 6.549, 1.518], [7.506, 0.383, 2.949], [11.28, 1.063, 5.693], [2.154, 8.85, 9.021], [0.104, 4.488, 5.616], [1.285, 10.795, 10.24], [8.031, 5.086, 8.821], [1.717, 6.266, 0.05], [4.468, 1.161, 6.834], [11.281, 8.315, 6.528], [0.94, 6.685, 4.749], [10.597, 0.18, 3.188], [8.077, 8.279, 5.144], [0.551, 5.003, 3.115], [4.529, 8.054, 8.191], [6.415, 1.417, 5.132], [8.966, 1.718, 4.657], [3.452, 10.089, 6.975], [4.404, 2.93, 4.774], [6.701, 1.565, 0.715], [0.337, 1.699, 10.107], [2.686, 2.745, 2.77], [8.033, 10.875, 5.308], [2.298, 1.407, 0.407], [9.79, 4.495, 2.012], [1.051, 4.254, 9.883], [8.415, 0.254, 10.677], [7.52, 5.926, 3.938], [6.253, 4.632, 1.843], [2.347, 7.745, 6.657], [5.606, 7.329, 5.07], [11.143, 2.669, 3.575], [3.391, 5.434, 9.683], [7.561, 6.255, 6.603], [2.86, 10.179, 2.673], [2.456, 4.739, 4.596], [9.12, 9.604, 7.252], [8.71, 9.195, 10.757], [10.118, 3.472, 9.145], [4.579, 10.954, 11.325], [0.616, 3.252, 1.216], [3.984, 0.302, 4.524], [5.846, 7.279, 2.457], [10.727, 6.736, 0.911], [1.287, 8.109, 1.981], [6.046, 0.918, 9.739], [9.553, 7.188, 8.206], [3.41, 7.72, 3.511], [7.824, 2.852, 10.14], [7.024, 7.589, 8.82], [9.682, 1.703, 1.344], [6.522, 9.419, 6.963], [11.169, 9.354, 8.887], [9.471, 10.606, 1.235], [0.157, 0.135, 0.915], [0.641, 2.755, 7.689]], "P": [[0.93, 5.156, 4.621], [4.097, 4.439, 8.712], [0.937, 9.379, 9.784], [5.045, 11.194, 9.972], [10.286, 0.412, 1.667], [8.396, 10.384, 0.052]], "Si": [[0.705, 7.343, 0.696], [7.276, 1.476, 10.695], [3.407, 0.161, 7.488], [0.187, 3.053, 9.201], [7.921, 9.536, 6.141], [8.805, 4.107, 9.829], [1.104, 8.005, 5.646], [7.193, 6.883, 5.163], [6.509, 0.306, 1.691], [2.213, 4.937, 10.766], [7.704, 0.739, 4.498], [10.501, 1.422, 4.326], [2.22, 8.757, 3.135], [2.197, 2.819, 1.235], [6.007, 8.728, 8.335], [5.03, 7.926, 3.664], [1.042, 0.709, 11.141], [9.425, 5.731, 1.014], [11.139, 3.781, 2.427], [4.246, 10.786, 3.269], [2.889, 3.181, 4.323], [10.237, 8.565, 7.726], [1.049, 1.742, 6.508], [3.155, 8.675, 7.677], [4.838, 1.461, 5.292], [6.862, 5.939, 2.379], [8.035, 6.517, 8.116]]}}, "run_times": ["melt and quench on the learned potential PET-MAD-S 1.6, 6 runs (102 atoms): 7,187 to 7,778 s each on 4 vCPUs (AMD EPYC).", "r²SCAN+rVV10 relaxation in VASP, 6 runs (102 atoms): 231 to 1,124 s each on 16 vCPUs (AMD EPYC, Intel Xeon).", "r²SCAN response to a field in VASP, 4 runs (102 atoms): 877 to 1,546 s each on 16 vCPUs (AMD EPYC, Intel Xeon).", "r²SCAN+rVV10 force constants in VASP, 4 runs (102 atoms): 403 to 863 s each on 16 vCPUs (AMD EPYC, Intel Xeon).", "r²SCAN+rVV10 elastic constants in VASP, 6 runs (102 atoms): 722 to 1,436 s each on 16 vCPUs (AMD EPYC, Intel Xeon).", "HSE06 levels in VASP, 4 runs (102 atoms): 115 to 156 s each on 16 vCPUs (AMD EPYC, Intel Xeon).", "r²SCAN optical spectrum in VASP, 4 runs (102 atoms): 301 to 840 s each on 16 vCPUs (AMD EPYC, Intel Xeon).", "r²SCAN response to a field in VASP (again, by damped steps, as the Born charges had missed their sum rule), 2 runs (102 atoms): 1,224 to 1,338 s each on 16 vCPUs (Intel Xeon)."]}